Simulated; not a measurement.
{"formula": "Hf6RuBi2", "space_group": "P-62m", "property": "orbital make-up of the electronic states", "method": {"name": "r²SCAN, with Löwdin's projections of the states", "program": "our DFT code", "known_error": "In our tests on 61 crystals, our DFT code and VASP agreed within 0.05 eV on a centre and 1 point on a share nine times in ten, but another choice of orbitals often changes a share by 10 to 60% of itself, and typically moves a centre by 0.1 eV, or by 0.3 for an early metal's d and 0.7 for a metal's p."}, "notes": ["Our DFT code projects the states on free atoms' orbitals, made orthogonal by Löwdin's method, and our own script averages over energy, so counts and shares are approximate.", "A shell's centre is the mean energy of the middle 80% of its filled states, over all its element's atoms, and its marks are the means around their 10% and 90% points. Its count includes its share of the bonds, so a formally empty shell has one too.", "Energies are from the Fermi level, and states are counted down to −12 eV, or −17 for Hf 5d, Bi 6s and Bi 6p. A shell may have gaps between its marks, so its centre is a mean and needn't be a level. Weight in a distant band can pull a mark far out, and the centre too.", "Densities of states are of both spins, and are converged to about 5%, except beside narrow peaks and in dips. Those at the Fermi level are averaged over about 0.1 eV, so beside a steep edge they take in its tail.", "The rest of the states lies in shells that aren't named, such as most elements' outer s, or in no orbital, as between the atoms. Most metals' empty p shells aren't projected on, so their neighbours' counts and shares take in part of that weight.", "These states are calculated without spin–orbit coupling, which would split Bi 6p and Hf 5d."], "values": {"filled_shells": {"Hf 5d": {"electrons_per_atom": 3.1, "centre_eV": -1.95, "lower_mark_eV": -4.9, "upper_mark_eV": -0.3}, "Ru 4d": {"electrons_per_atom": 7.3, "centre_eV": -2.79, "lower_mark_eV": -3.8, "upper_mark_eV": -1.0}, "Bi 6s": {"electrons_per_atom": 1.5, "centre_eV": -12.04, "lower_mark_eV": -12.8, "upper_mark_eV": -9.1}, "Bi 6p": {"electrons_per_atom": 3.6, "centre_eV": -3.85, "lower_mark_eV": -5.8, "upper_mark_eV": -1.5}}, "states_at_the_fermi_level_per_eV_per_atom": 0.6, "mean_states_per_eV_per_atom_in_ranges_from_the_fermi_level": {"−1.5 to 0 eV": 0.87, "−0.3 to 0 eV": 0.84, "0 to 0.3 eV": 0.56, "0 to 1.5 eV": 0.66}, "shares_at_the_fermi_level_percent": {"Hf 5d": 79, "Ru 4d": 11, "Bi 6p": 2, "the rest": 8}, "states_at_the_fermi_level_per_eV_per_atom_of_its_element": {"Hf 5d": 0.71, "Ru 4d": 0.6, "Bi 6s": 0.006, "Bi 6p": 0.048}}, "structure": {"cell": {"a": 7.907, "c": 3.627}, "sites": [["Hf", "3f", 0.3906, 0, 0], ["Hf", "3g", 0.7564, 0, 0.5], ["Ru", "1a", 0, 0, 0], ["Bi", "2d", "1/3", "2/3", 0.5]], "relaxed_in": "r²SCAN", "starting_structure": "a calculated one from the Alexandria database"}, "ground_state": {"method": "r²SCAN", "program": "our DFT code", "energy_above_hull_meV_per_atom": 22, "magnetic_order": "none"}, "notes_on_the_results": {"notes": ["Within 1.5 eV of the Fermi level the density of states, per eV and atom and averaged over about 0.1 eV, is highest (1.23) at +1.45 eV. Within 1.5 eV of the Fermi level it is lowest (0.55) at +0.25 eV."]}, "run_times": {"this_property": ["Our DFT code, r²SCAN single point with density of states (9 atoms, 250 k-points, 1,800-point k-mesh for the density of states): 28 s on 16 vCPUs (AMD EPYC)."]}}